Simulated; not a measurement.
{"formula": "C12H11N3O2", "space_group": "P-1", "property": "Bader charges", "method": {"name": "r²SCAN+rVV10, with Bader's analysis of the density", "program": "our DFT code", "known_error": "In our tests on over 100 crystals, our DFT code's and VASP's mean charges of an element differed by 0.01 e in the median, and by about 0.3 e at most, in perchlorates, where our DFT code's match a calculation with all the electrons."}, "notes": ["Sites are numbered by element in the order of the structure's list, and are given only where an element's atoms differ by 0.05 e or more.", "A Bader charge is not an oxidation state: in a salt it's usually smaller, and in an alloy it also counts how the atoms share the space.", "Our own script averages the atoms' charges, and gives any maximum of the density on a bond between two like atoms of a non-metal or metalloid to those atoms.", "The remaining notes are on the crystal's structure and ground state.", "In a crystal of molecules, the gap in r²SCAN+rVV10 was typically 35 to 45% narrower than by G₀W₀ in our tests."], "structure": {"cell": {"a": 6.617, "b": 7.08, "c": 11.157, "alpha": 85.76, "beta": 83.11, "gamma": 88.63}, "sites": [["C", "2i", 0.0574, 0.435, 0.3296], ["C", "2i", 0.0639, 0.4584, 0.204], ["C", "2i", 0.1658, 0.9142, 0.0855], ["C", "2i", 0.2064, 0.885, 0.3692], ["C", "2i", 0.2249, 0.3641, 0.3824], ["C", "2i", 0.2412, 0.4118, 0.1314], ["C", "2i", 0.3383, 0.8569, 0.1523], ["C", "2i", 0.3664, 0.8405, 0.2731], ["C", "2i", 0.4039, 0.3157, 0.31], ["C", "2i", 0.4098, 0.3409, 0.1841], ["C", "2i", 0.4185, 0.7648, 0.639], ["C", "2i", 0.4252, 0.2148, 0.7284], ["H", "2i", 0.0683, 0.4851, 0.8361], ["H", "2i", 0.0259, 0.847, 0.1273], ["H", "2i", 0.081, 0.5299, 0.6137], ["H", "2i", 0.1414, 0.0672, 0.0875], ["H", "2i", 0.1285, 0.9157, 0.5496], ["H", "2i", 0.1989, 0.8806, -0.0086], ["H", "2i", 0.2181, 0.3409, 0.4798], ["H", "2i", 0.2484, 0.4284, 0.0335], ["H", "2i", 0.2902, 0.8106, 0.7021], ["H", "2i", 0.3379, 0.2405, 0.6532], ["H", "2i", 0.4528, 0.6971, 0.8727], ["O", "2i", 0.0377, 0.9474, 0.345], ["O", "2i", 0.4876, 0.1856, 0.9142], ["N", "2i", 0.2398, 0.862, 0.4874], ["N", "2i", 0.3358, 0.2313, 0.8379], ["N", "2i", 0.4124, 0.7832, 0.5239]], "relaxed_in": "r²SCAN+rVV10", "starting_structure": "a measured one from the Crystallography Open Database"}, "values": {"mean_charges_e": {"C": 0.26, "H": 0.11, "O": -1.02, "N": -0.76}, "charges_of_unlike_sites_e": {"C1": -0.03, "C2": -0.05, "C3": 0.01, "C4": 1.5, "C5": -0.03, "C6": -0.04, "C7": 0.52, "C8": 0.03, "C9": 0.0, "C10": -0.04, "C11": 0.65, "C12": 0.59, "H1": 0.07, "H2": 0.11, "H3": 0.04, "H4": 0.08, "H5": 0.51, "H6": 0.04, "H7": 0.05, "H8": 0.06, "H9": 0.07, "H10": 0.14, "H11": 0.05, "O1": -1.23, "O2": -0.8, "N1": -0.88, "N2": -0.63, "N3": -0.78}, "mean_basin_volumes_Å3": {"C": 9.6, "H": 6.2, "O": 15.1, "N": 14.0}}, "ground_state": {"method": "r²SCAN+rVV10", "program": "our DFT code", "energy_above_hull_meV_per_atom": 289, "magnetic_order": "none"}, "notes_on_the_results": {"notes": ["The remaining notes are on the crystal's structure and ground state.", "Its volume ends 8% smaller than in the measured structure from which it began. The calculation leaves out thermal and zero-point expansion."]}, "run_times": {"this_property": ["Our DFT code, r²SCAN+rVV10 single point with Bader charges (56 atoms, 90 k-points): 52 s on 16 vCPUs (Intel Xeon)."]}}